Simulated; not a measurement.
{"formula": "Fe2PdCl8", "space_group": "C2/m", "property": "magnetic ground state among collinear orders", "method": {"name": "r²SCAN+U+rVV10 (U = 2.5 eV on Fe)", "program": "dft", "known_error": "On oxides and halides with a U in our tests, it told rightly whether a magnet has a net moment or is an antiferromagnet in 158 of 184, missed measured ordered moments by 0.3 μB on average, and gave an order to 10 of 11 that really have none. Its competing phases and elements may have used any of our builds. Put on one zero, their energies agreed within 0.13 meV per atom in nine of ten, but about one magnetic run in fifty ended in another state."}, "notes": ["The moments are spins alone, and a site's is that within a sphere whose radius is about 0.4 of its atom's shortest bond.", "A label such as Cl1 counts that element's sites, in the structure's order.", "In our tests on five chlorides and bromides, the gap in r²SCAN with a U was up to 1.5 eV too narrow."], "caution": "Some of these results are doubtful; see the notes after them.", "values": {"magnetic_order": "antiferromagnetic", "kind_of_order_is_decided_in_this_method": true, "net_moment_μB_per_formula_unit": 0.0, "site_moments_μB": {"Fe": [3.84, -3.84], "Cl1": [0.17, -0.17], "Cl2": [0.19, -0.19], "Cl3": [0.11, -0.11]}, "list_of_orders": [{"order": "the ground state's order (spins opposed in none of the Fe–Fe pairs at 4.36 Å, all at 5.57 Å and all at 5.86 Å)", "energy_meV_per_magnetic_atom": -6.9}, {"order": "spins opposed in all of the Fe–Fe pairs at 4.36 Å, none at 5.57 Å and all at 5.86 Å", "energy_meV_per_magnetic_atom": -5.5}, {"order": "spins opposed in half of the Fe–Fe pairs at 4.36 Å, none at 5.57 Å and half at 5.86 Å", "energy_meV_per_magnetic_atom": -5.0}, {"order": "spins opposed in all of the Fe–Fe pairs at 4.36 Å, all at 5.57 Å and all at 5.86 Å", "energy_meV_per_magnetic_atom": -4.2}, {"order": "parallel spins", "energy_meV_per_magnetic_atom": 0}]}, "structure": {"cell": {"a": 11.827, "b": 7.208, "c": 6.75, "beta": 93.58}, "sites": [["Fe", "4i", 0.2084, 0, 0.3287], ["Pd", "2a", 0, 0, 0], ["Cl", "4i", 0.1594, 0, 0.6331], ["Cl", "4i", 0.3882, 0, 0.3084], ["Cl", "8j", 0.1171, 0.2282, 0.145]], "relaxed_in": "r²SCAN+U+rVV10 (U = 2.5 eV on Fe)", "starting_structure": "a calculated one, made by putting other elements into a structure from the Materials Project or the Crystallography Open Database and relaxing it with the learned potential PET-OMat"}, "ground_state": {"method": "r²SCAN+U+rVV10", "program": "dft", "energy_above_hull_meV_per_atom": 76}, "notes_on_the_results": {"notes": ["By their coarse meshes of k-points, the list's energies can be several meV off.", "Spins are parallel out to 4.36 Å, and opposed in all of the Fe–Fe pairs at 5.57 Å and in all at 5.85 Å.", "This is the lowest state found from 18 collinear starts. The list's distances and energies, per Fe, are from rougher runs with fewer k-points, on the structure relaxed from parallel spins. With the two compared states relaxed and with the full k-points, this state lies 7.0 meV per Fe below parallel spins. The list leaves out further states, from −4.1 up."]}}